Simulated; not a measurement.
{"formula": "Y2Ag2In3", "space_group": "C2/m", "property": "Bader charges", "method": {"name": "r²SCAN, with Bader's analysis of the density", "program": "our DFT code", "known_error": "In our tests on over 100 crystals, our DFT code's and VASP's mean charges of an element differed by 0.01 e in the median, and by about 0.3 e at most, in perchlorates, where our DFT code's match a calculation with all the electrons."}, "notes": ["Sites are numbered by element in the order of the structure's list, and are given only where an element's atoms differ by 0.05 e or more.", "A Bader charge is not an oxidation state: in a salt it's usually smaller, and in an alloy it also counts how the atoms share the space.", "Our own script averages the atoms' charges, and gives any maximum of the density on a bond between two like atoms of a non-metal or metalloid to those atoms.", "Electrons between the atoms, as in an electride, count as an atom's unless the density has a maximum there."], "structure": {"cell": {"a": 10.999, "b": 4.488, "c": 7.311, "beta": 114.57}, "sites": [["Y", "4i", 0.3536, 0, 0.215], ["Ag", "4i", 0.3503, 0, 0.7813], ["In", "2a", 0, 0, 0], ["In", "4i", 0.1111, 0, 0.4417]], "relaxed_in": "r²SCAN", "starting_structure": "a calculated one from the Alexandria database"}, "values": {"mean_charges_e": {"Y": 1.61, "Ag": -1.04, "In": -0.38}, "charges_of_unlike_sites_e": {"In1": -0.46, "In2": -0.34}, "mean_basin_volumes_Å3": {"Y": 18.1, "Ag": 25.2, "In": 25.8}}, "ground_state": {"method": "r²SCAN", "program": "our DFT code", "energy_above_hull_meV_per_atom": 72, "magnetic_order": "none"}, "run_times": {"this_property": ["Our DFT code, r²SCAN single point with Bader charges (7 atoms, 525 k-points): 40 s on 4 vCPUs (Intel Xeon)."]}}